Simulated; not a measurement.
{"formula": "La3Cu3Sb4", "space_group": "I-43d", "property": "core-level binding energy in X-ray photoemission", "of": {"line": "Sb 3d5/2"}, "method": {"name": "HSE06 without the valence electrons' spin–orbit coupling, with a core electron taken out of one atom in a supercell of 40 atoms, and the valence electrons relaxed (ΔSCF)", "program": "dft", "known_error": "In our tests without moments, this calculation in HSE06 put 15 measured lines of elements past Ti too low by 0.4 to 2.8 eV, so only differences between one element's crystals should be set against measurements."}, "notes": ["The hole leaves the supercell charged. The DFT code adds 0.10 eV for its periodic images, with the electrons' permittivity of 21.7 that it gives in r²SCAN.", "Counted from the valence band's top, an energy tells as much of that top as of the atom's charge, and a spectrum that is counted from the Fermi level would lie higher.", "If the valence band's top is mainly of the p states of Sb, spin–orbit coupling would raise it, and the energy with it, by tenths of an eV.", "The energies are the calculation's own, with no measured line to set their scale. In the supercell, the DFT code's search for a lower state of the electrons was off. Satellites, vibrations and surfaces are left out."], "caution": "The crystal's structure or ground state is in some doubt; see the notes after the results.", "structure": {"cell": {"a": 9.888}, "sites": [["La", "12a", 0.375, 0, 0.25], ["Cu", "12b", 0.875, 0, 0.25], ["Sb", "16c", 0.0779, 0.0779, 0.0779]], "relaxed_in": "r²SCAN", "starting_structure": "a calculated one from the Materials Project"}, "values": {"binding_energy_from_the_valence_band_top_eV": 524.53, "counted_from": "the valence band's top"}, "ground_state": {"method": "r²SCAN", "program": "dft", "energy_above_hull_meV_per_atom": 0, "magnetic_order": "none"}, "notes_on_the_results": {"notes": ["The same calculation in plain r²SCAN gives 527.19 eV. Part of that difference is the core's own, and alike in all of the element's crystals.", "The remaining notes are on the crystal's structure and ground state.", "The ground state's band edges weren't searched for again with spin–orbit coupling, so its gap with that may be too wide.", "In r²SCAN, a gap as narrow as this crystal's is often half the real one, or less."]}, "run_times": {"this_property": ["HSE06 single point (20 atoms, 54 k-points): 84 s on 16 vCPUs (AMD EPYC).", "r²SCAN DFPT permittivity and Born charges with their ground state (20 atoms, 4×4×4 k-mesh, 5×5×5 k-mesh for the density and further k-points of its own for the field's response): 81 s on 16 vCPUs (AMD EPYC).", "pydefect, image-charge correction: 2 s on 4 vCPUs (AMD EPYC).", "HSE06 ΔSCF core-level binding energy from a ground state and a spin-polarised core-hole run (40 atoms, 3×3×3 k-mesh): 68 min on 32 vCPUs (AMD EPYC).", "r²SCAN single point (20 atoms, 54 k-points): 20 s on 4 vCPUs (AMD EPYC).", "r²SCAN ΔSCF core-level binding energy from a ground state and a spin-polarised core-hole run (40 atoms, 3×3×3 k-mesh): 2.7 min on 16 vCPUs (AMD EPYC).", "Together these used 38 vCPU-hours."]}}